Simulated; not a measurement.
{"step": "CHCHCHCHC* → CHCHC* + C2H2*", "face": "ZrSi₂(021)", "about": "Part of a network of reactions for the thermal atomic layer deposition of ZrSi2 on itself. The slab was cut from the crystal at rev-vdW-DF2's lattice (a = 3.698, b = 14.789, c = 3.674 Å), and is 8.9 Å thick, with its lowest 56% of atoms held and Si outermost. In rev-vdW-DF2 it had the lowest surface energy, by only 2.8%, of 36 endings of 9 low-index faces that aren't polar, each in its smallest cell, at chemical potentials midway between those of the film's equilibria with its two neighbouring solids. In rev-vdW-DF2's tests of this slab with Cl, CO and an adatom, a finer k-mesh than the energies' moved an energy of adsorption by up to 0.02 eV (1.3%), a wider cell (where the site was the same) by 0.03 eV (2.3%), and more held layers by 0.10 eV (7.1%), where the percentages are of those energies' mean size. By rev-vdW-DF2's static energies this ending would take up more Si even at the film's Si-poor limit, so a lone fragment here binds to a face that would probably be partly covered.", "method": "Plane-wave PAW DFT in our DFT code. rev-vdW-DF2 made the structures and vibrations, from starts that learned potentials proposed, and r²SCAN+rVV10, optB88-vdW and RPBE are single points on those structures. optB88-vdW is close kin to rev-vdW-DF2, so their agreement shows little, and RPBE has no dispersion, so it binds large fragments too weakly. A star marks what is adsorbed. Each fragment is alone in its cell on a clean face, where a film that grows is crowded and rough. Energies are electronic, with no zero-point energy unless they say so. The slab is Zr18Si36, with its lowest 30 atoms held, in a cell of 0.92 nm² by 25 Å, with a dipole correction. Its k-mesh is 2×2 shifted for structures and 3×3 for energies, which are extrapolated from a Gaussian smearing of 0.2 eV. Each energy had a search for lower electronic states. rev-vdW-DF2's also tested for a magnet, and the other methods have spin only where it found one. Wavenumbers are with the slab held still, so by the reduced mass the stretch of a bond to one of its atoms is too low, by up to about half where that atom is much the lighter. Reactants and products are each at their lowest found, and apart, from runs that aren't among those timed here. Atoms count as bonded within 1.22 times the sum of their covalent radii plus 0.1 Å, and hollows of different stacking aren't told apart.", "search": "The learned potential PET-MAD began 18 scans and 40 guesses with the bonds half made, and refined the lowest, which it also tried at 24 other places. Another learned potential climbed from 32 copies of the lowest tops. DFT tried 1 of the lowest paths, and a lower one may exist. Moves between sites and conformers are taken to be faster than the step. One calculator jumped between all these structures, which is the likely cause of any warning on its trajectory's energy.", "known_errors": ["Against 15 barriers of small molecules on Ru, Rh, Ir and NiAl, derived from measurements (three are those of functionals that match molecular beams, one of them RPBE), the mean absolute error was 0.41 eV (46% of the mean size) in rev-vdW-DF2, 0.50 (55%) in r²SCAN+rVV10, 0.35 (39%) in optB88-vdW and 0.16 (18%) in RPBE. On average rev-vdW-DF2 put the 7 from the gas 0.56 eV (77%) too low, the 5 splittings on the surface 0.29 eV (31%) too low and the 3 recombinations 0.28 eV (22%) too high. In rev-vdW-DF2, 29 differences between them of over 0.2 eV (0.87 on average) were 58% off, and 86% had the right sign. So rev-vdW-DF2 missed our pass mark (0.2 eV and 25%, with differences under 50% off and 85% right in sign). RPBE met it. Trends between faces are barely tested. No measured case had a halogen, a precursor or a large ligand, or was on Mo or a silicide.", "A random 162 steps were searched again on PET-MAD alone, about three times as hard and from another seed. In rev-vdW-DF2 its top was over 0.1 eV lower (about 14% of a typical barrier) in 24, and that much higher in 11. Only 10 of the lower ones were converged saddles that lead to the products, and those were at most 0.5 eV lower.", "As a test of the program alone, VASP made r²SCAN+rVV10 single points on the same structures for 1099 steps of smaller fragments without spin. Its barriers differed from our DFT code's by a mean 0.004 eV (0.6% of their mean size), and by at most 0.03."], "outcome": "The top is a saddle that was converged on DFT's forces, with a negative curvature along its mode. DFT relaxations from its two sides gave the structures before and after it. Those could stop at 0.05 eV/Å, so either may be a shelf and no true minimum.", "top_above_the_reactants_eV": {"rev-vdW-DF2": 0.67, "r²SCAN+rVV10": 0.74, "optB88-vdW": 0.76, "RPBE": 1.0, "range": "0.33 eV, 42% of their mean size (0.09 eV without RPBE)"}, "reaction_energy_eV": {"rev-vdW-DF2": -0.56, "r²SCAN+rVV10": -0.6, "optB88-vdW": -0.51, "RPBE": -0.32, "range": "0.28 eV, 56% of their mean size (0.09 eV without RPBE)", "signs": "agree"}, "rates": {"about": "By transition-state theory, at kT/h over the highest in free energy of the top and the two sides, with no tunnelling, diffusion or count of equivalent paths. Where two fragments meet, a constant is per site, and is to be multiplied by both coverages. The adsorbate's atoms vibrate harmonically on a rigid slab, with imaginary modes and those under 50 cm⁻¹ raised to that, which understates the entropy of what is loosely bound.", "°C": [200, 300, 400], "forward": {"rev-vdW-DF2_zero_point_change_to_the_top_eV": -0.08, "rev-vdW-DF2_prefactor_over_the_top_at_300_°C_per_s": "1.0e+12", "log10_rate_constant_per_s": {"rev-vdW-DF2": [5.6, 6.8, 7.6], "r²SCAN+rVV10": [4.9, 6.1, 7.0], "optB88-vdW": [4.7, 6.0, 6.9], "RPBE": [2.1, 3.9, 5.1], "range": [3.5, 2.9, 2.5], "range_without_RPBE": [0.9, 0.8, 0.7]}}, "backward": {"rev-vdW-DF2_zero_point_change_to_the_top_eV": -0.02, "rev-vdW-DF2_prefactor_over_the_top_at_300_°C_per_s": "5.5e+12", "log10_rate_constant_per_s": {"rev-vdW-DF2": [-0.1, 2.1, 3.7], "r²SCAN+rVV10": [-1.3, 1.1, 2.9], "optB88-vdW": [-0.6, 1.7, 3.4], "RPBE": [-1.1, 1.3, 3.1], "range": [1.2, 1.0, 0.8], "range_without_RPBE": [1.2, 1.0, 0.8]}}}, "in_rev-vdW-DF2": {"apart": {"CHCHCHCHC*": "C to 2 Si and 2 Zr; C to 1 Si and 1 Zr; H to 1 Zr", "C2H2*": "C to 1 Si and 1 Zr (×2)", "CHCHC*": "C to 1 Si and 2 Zr; C to 1 Zr; C to 1 Si and 1 Zr"}, "along_the_path": {"before": {"eV_against_the_top_on_the_structures_mesh": -0.63, "parting_C4–C6_Å": 1.49, "bonded": "C to 1 Si and 2 Zr; C to 1 Zr; C to 1 Si (×2)"}, "top": {"eV_against_the_top_on_the_structures_mesh": 0.0, "parting_C4–C6_Å": 1.97, "bonded": "C to 1 Si and 2 Zr; C to 1 Zr; C to 1 Si and 1 Zr (×3)"}, "after": {"eV_against_the_top_on_the_structures_mesh": -0.5, "parting_C4–C6_Å": 2.81, "bonded": "C to 1 Si and 2 Zr; C to 1 Zr; C to 1 Si and 1 Zr (×3)"}}, "at_the_top": {"bonds_to_the_slab_Å": {"C1–Si(s)": [1.87], "C1–Zr(s)": [2.29, 2.38], "C2–Zr(s)": [2.49], "C4–Si(s)": [1.94], "C4–Zr(s)": [2.59], "C6–Si(s)": [1.99], "C6–Zr(s)": [2.58], "C8–Si(s)": [1.86], "C8–Zr(s)": [2.55]}, "own_bonds_Å": {"C1–C2": 1.41, "C2–H3": 1.1, "C2–C4": 1.43, "C4–H5": 1.1, "C6–H7": 1.1, "C6–C8": 1.4, "C8–H9": 1.1}, "bader_charge_e": -3.23, "bader_charges_e": {"C1": -1.26, "C2": -0.07, "H3": 0.04, "C4": -0.67, "H5": 0.05, "C6": -0.58, "H7": 0.05, "C8": -0.84, "H9": 0.05}, "work_function_eV": {"clean": 4.95, "with_it": 4.27}, "d_band_centre_of_the_bonded_atoms_when_clean_eV": 1.3, "largest_move_of_a_slab_atom_Å": 0.25, "wavenumbers_cm-1": "343i 201 285 303 356 370 427 437 466 478 597 680 706 802 882 924 1069 1092 1192 1214 1233 1259 1362 2952 2997 3016 3021", "structure_Å": "C1 0.00 0.00 0.42; C2 -0.05 -1.15 1.24; H3 -0.71 -1.16 2.12; C4 0.56 -2.40 0.95; H5 0.31 -3.20 1.67; C6 2.52 -2.52 0.89; H7 2.65 -3.25 1.71; C8 3.36 -1.40 0.86; H9 4.06 -1.27 1.70; Zr(s) -0.87 -1.65 -1.06; Zr(s) 1.12 1.32 -1.08; Si(s) -1.50 1.07 0.11; Si(s) 1.40 -3.21 -0.60; Zr(s) 4.03 -2.77 -1.19; Si(s) 3.40 -0.14 -0.51"}}, "run_times": ["a search for a fragment's poses with the learned potential PET-MAD (63 atoms): 374 s on 16 vCPUs (AMD EPYC).", "a search for a step's saddles with the learned potential PET-MAD (63 atoms): 214 s on 16 vCPUs (Intel Xeon).", "rev-vdW-DF2 search for a saddle and its ends in our DFT code, with the learned potential PET-MAD choosing the steps (63 atoms): 195 s on 16 vCPUs (AMD EPYC).", "rev-vdW-DF2 relaxation of a slab in our DFT code (54 atoms): 18 s on 16 vCPUs (AMD EPYC).", "rev-vdW-DF2 single point on a slab in our DFT code, with a search for lower electronic states, 3 runs (54 to 63 atoms): 11 to 291 s each on 16 vCPUs (AMD EPYC, Intel Xeon).", "r²SCAN+rVV10 single point on a slab in our DFT code, with a search for lower electronic states, 2 runs (54 to 63 atoms): 71 to 105 s each on 16 vCPUs (AMD EPYC, Intel Xeon).", "optB88-vdW single point on a slab in our DFT code, with a search for lower electronic states, 2 runs (54 to 63 atoms): 36 to 50 s each on 16 vCPUs (AMD EPYC, Intel Xeon).", "RPBE single point on a slab in our DFT code, with a search for lower electronic states, 2 runs (54 to 63 atoms): 16 to 27 s each on 16 vCPUs (AMD EPYC).", "searches for saddles and their ends with a learned potential, and not DFT (63 atoms): 27 s on one shared H100.", "rev-vdW-DF2 force constants of an adsorbate by finite differences in our DFT code, 2 runs (63 atoms): 280 to 496 s each on 16 vCPUs (AMD EPYC, Intel Xeon)."]}